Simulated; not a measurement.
{"material": "amorphous SiO₂/largely crystalline HfO₂ with an oxide layer of 50% W and 50% Zr", "family": "dipole layers between amorphous silica and largely crystalline hafnia", "design": {"dopant": "W", "codopant": "Zr", "share": 50}, "added_cations_1e14_per_cm2": {"W": 3.63, "Zr": 3.63}, "method": "Learned potentials made this structure. NEP89 quenched the two films, and PET-MAD relaxed them, and then, with every mass set to 25 u, melted the middle of the stack at 5000 K, held it at 3200 K for 4.5 ps, cooled it to 1400 K in 9 ps and then to 100 K, and relaxed it. r²SCAN at 500 eV (PAW, Γ point, dipole correction) then relaxed it for up to 12 steps, towards 0.12 eV/Å. Atoms tagged 0 stayed where the potentials put them, and those tagged 2 moved as one body. The undoped stacks' and crystalline oxides' values were calculated beforehand in the DFT code, with the same PAW files. A threshold shift is the vacuum step of a blank, which is the same stack with a layer of HfO₂, less this stack's.", "check_against_measurements": "This method missed its check: for six elements, differences between mean shifts were 0.32 V off, where 0.25 was allowed and predicting no change gives 0.44. That supports a large change's direction, and not its size. The other quantities are unchecked. No measured shift was compared for W. No measured shift was compared for Zr.", "limits": "There is no silicon channel, gate metal or fixed charge, and the layer was put at the interface by hand. The potentials have no explicit long-range electrostatics. PET-MAD's energies favour large dipoles more than r²SCAN's do, so it probably exaggerates differences between layers. The slab's free faces can set its gap. The melt's height is fixed by an assumed volume for each oxide, which the added thickness mostly repeats.", "note": "This is one small glass. Its step scatters from glass to glass by 0.6 to 1.2 V, depending on the layer, so only the mean of many is a prediction. A state's shares are as the DFT code divides it among the atoms, and another division would give other shares.", "zero_of_the_shifts": "The blank only adds HfO₂ to HfO₂, which should shift nothing, yet its vacuum step lies 0.26 ± 0.05 V from that of the stack with no layer, for an unknown cause. So the zero of these shifts is unsure by about that much, and those from the blank were mostly more negative than the measured ones. This layer's mean shift is negative from the blank and positive from the stack with no layer, so the calculation doesn't show which way it moves a threshold.", "threshold_shift_of_all_cells_V": {"mean": -0.053, "standard_error": 0.065, "cells": 128, "mean_from_the_stack_with_no_layer": 0.211}, "r2SCAN": {"vacuum_step_hafnia_less_silica_eV": -2.046, "slab_gap_eV": 2.928, "highest_filled_state_shares": {"Si": 0.03, "O": 0.96, "Hf": 0.0, "Zr": 0.01, "W": 0.0}, "lowest_empty_state_shares": {"Si": 0.01, "O": 0.38, "Hf": 0.06, "Zr": 0.0, "W": 0.55}, "threshold_shift_V": 1.085, "largest_force_left_eV_per_angstrom": 0.861, "dopants": {"W": {"effective_coordination_number": 4.6, "oxygen_bond_angstrom": 1.859, "share_of_its_oxygens_on_Si": 0.1, "share_of_its_oxygens_on_Hf": 0.65}, "Zr": {"effective_coordination_number": 5.45, "oxygen_bond_angstrom": 2.094, "share_of_its_oxygens_on_Si": 0.17, "share_of_its_oxygens_on_Hf": 0.65}}, "Si_O_Si_bridges": 44, "oxygens_on_one_Si": 8, "O_O_bonds": 0}, "structure_from_the_learned_potentials": {"cell_angstrom": [10.5, 10.5, 30.0], "elements": "Si O Si O O Si Si O Si O O O O Si O Si O O O O Si O Si O O Si Si Si O O O O Si O O Si O O O Si O O O Si O Si O O O O O O O Si Si O O O O O O O Si Si Si O Si O O Si O O Hf Hf Hf Hf Hf O O O Hf Hf O Hf Hf O O O O O O Hf O O O O O O Hf Hf O Hf O O O O O O Hf O O O Hf O Hf O Hf Hf O O O O O Hf O Hf O O O O O Hf Hf O Hf Hf O O O O O O O O O O O O O O O O Zr O W Zr W O O O W O W O O O O O O Zr O Zr", "tags": "1111001010010000000001011110000101010010101000101011001100011111111100112221222221112211211212121111121211121212221211212212121212211221211121221111111111111111111111111111", "positions_angstrom": [[6.991, 4.763, 9.184], [5.376, 3.386, 12.462], [0.185, 1.327, 11.495], [0.146, 7.552, 12.658], [0.617, 8.298, 5.833], [5.634, 7.336, 8.513], [4.276, 2.538, 11.55], [6.863, 6.361, 8.963], [0.823, 7.531, 11.219], [8.092, 10.269, 7.909], [0.619, 5.64, 5.968], [4.773, 7.991, 9.767], [3.835, 1.949, 5.342], [0.667, 4.243, 6.799], [4.625, 6.351, 7.687], [8.202, 0.136, 6.315], [4.425, 3.103, 7.584], [7.179, 9.641, 5.503], [0.771, 4.534, 8.397], [8.822, 2.155, 8.543], [4.677, 1.736, 8.422], [5.474, 4.426, 9.767], [8.435, 2.931, 7.176], [2.614, 9.608, 9.583], [6.411, 5.481, 14.908], [4.102, 5.005, 10.532], [2.949, 0.151, 12.63], [1.352, 7.004, 6.429], [7.817, 1.752, 6.192], [5.42, 7.312, 5.341], [9.778, 3.491, 6.476], [0.538, 6.136, 10.449], [3.579, 0.453, 5.985], [7.732, 2.477, 11.635], [2.006, 3.444, 6.366], [3.512, 8.662, 10.549], [9.753, 10.49, 5.834], [1.272, 7.04, 8.062], [4.59, 5.943, 11.765], [5.799, 8.831, 5.907], [3.908, 9.655, 11.769], [2.869, 7.014, 5.88], [2.446, 7.65, 11.267], [7.788, 0.97, 8.958], [6.238, 1.427, 8.746], [0.658, 9.84, 6.33], [8.221, 4.499, 10.218], [2.009, 0.063, 5.776], [1.211, 6.908, 14.998], [0.725, 9.852, 7.94], [7.797, 0.27, 10.42], [1.507, 0.72, 12.222], [3.978, 0.544, 7.564], [3.627, 3.347, 6.188], [10.39, 7.481, 14.234], [0.455, 0.821, 9.974], [5.976, 8.555, 7.5], [4.214, 4.76, 5.589], [7.401, 4.099, 7.699], [10.149, 9.056, 14.834], [0.24, 8.763, 10.352], [4.243, 1.805, 10.049], [8.812, 3.671, 11.514], [1.426, 5.802, 9.14], [7.912, 0.899, 11.928], [3.261, 3.774, 11.223], [1.017, 9.889, 9.484], [8.809, 4.557, 12.855], [4.566, 9.791, 5.425], [4.319, 6.324, 6.085], [9.474, 0.617, 12.314], [2.988, 5.596, 9.508], [6.943, 4.363, 23.127], [9.53, 2.61, 24.226], [4.28, 9.612, 24.218], [2.522, 4.383, 19.111], [9.532, 9.61, 24.223], [8.383, 0.863, 24.651], [5.534, 6.111, 22.643], [2.812, 6.112, 22.838], [1.696, 4.363, 23.13], [5.545, 6.298, 20.546], [7.486, 7.87, 16.964], [0.178, 2.31, 20.482], [9.529, 6.109, 24.225], [5.574, 4.366, 24.602], [10.26, 4.511, 15.806], [9.033, 6.753, 14.706], [0.324, 7.865, 24.592], [4.364, 0.795, 20.635], [10.058, 5.351, 18.557], [1.696, 7.863, 23.122], [9.718, 7.815, 19.954], [8.382, 4.363, 24.654], [1.399, 7.651, 21.034], [0.323, 4.358, 24.6], [3.836, 1.483, 12.703], [1.909, 9.562, 19.119], [0.747, 5.86, 16.735], [3.259, 7.841, 18.723], [6.71, 7.874, 21.056], [6.945, 7.858, 23.123], [7.832, 4.784, 17.014], [2.809, 2.615, 22.842], [6.895, 0.916, 20.889], [3.937, 5.839, 19.372], [4.426, 9.796, 18.546], [0.285, 2.605, 22.644], [5.583, 2.576, 20.565], [8.064, 6.109, 22.832], [7.013, 9.64, 19.036], [5.531, 2.621, 22.642], [6.947, 0.863, 23.124], [2.809, 9.614, 22.83], [0.441, 9.459, 20.491], [5.572, 0.864, 24.591], [7.938, 1.005, 18.903], [5.6, 9.604, 20.488], [8.383, 7.856, 24.651], [9.198, 2.718, 19.225], [8.059, 2.614, 22.837], [3.133, 7.866, 24.649], [1.537, 0.796, 21.006], [4.28, 2.614, 24.228], [7.877, 2.678, 14.947], [1.694, 0.862, 23.124], [6.709, 0.868, 17.154], [3.133, 0.861, 24.649], [3.851, 3.203, 19.945], [0.282, 9.614, 22.638], [5.574, 7.863, 24.595], [6.048, 9.442, 17.241], [6.439, 6.23, 16.855], [3.132, 4.366, 24.659], [4.282, 6.113, 24.228], [6.708, 1.187, 15.0], [5.532, 9.608, 22.635], [6.764, 2.747, 18.96], [10.081, 7.627, 17.088], [6.51, 4.412, 20.987], [0.289, 6.108, 22.645], [6.641, 5.957, 18.894], [0.323, 0.858, 24.598], [8.056, 9.61, 22.842], [6.914, 0.49, 13.11], [2.363, 4.424, 17.074], [4.903, 7.488, 17.408], [4.274, 8.045, 20.46], [9.271, 10.263, 17.466], [2.534, 8.317, 16.73], [10.292, 2.915, 11.372], [9.15, 5.245, 20.73], [8.533, 4.607, 14.846], [9.623, 0.469, 20.156], [3.342, 2.851, 15.915], [4.957, 5.033, 13.518], [3.376, 8.548, 15.167], [2.604, 9.723, 13.977], [3.598, 4.343, 14.773], [7.52, 9.746, 15.51], [0.072, 6.236, 20.228], [4.748, 9.621, 15.585], [9.063, 8.921, 16.324], [1.598, 6.45, 18.771], [1.246, 4.5, 20.767], [4.101, 7.133, 14.438], [4.884, 2.082, 15.278], [1.498, 2.454, 19.052], [3.559, 1.979, 17.558], [8.093, 4.456, 19.014], [2.071, 1.986, 15.207], [2.97, 0.907, 19.212]]}, "structure_after_r2SCAN": {"cell_angstrom": [10.5, 10.5, 30.0], "elements": "Si O Si O O Si Si O Si O O O O Si O Si O O O O Si O Si O O Si Si Si O O O O Si O O Si O O O Si O O O Si O Si O O O O O O O Si Si O O O O O O O Si Si Si O Si O O Si O O Hf Hf Hf Hf Hf O O O Hf Hf O Hf Hf O O O O O O Hf O O O O O O Hf Hf O Hf O O O O O O Hf O O O Hf O Hf O Hf Hf O O O O O Hf O Hf O O O O O Hf Hf O Hf Hf O O O O O O O O O O O O O O O O Zr O W Zr W O O O W O W O O O O O O Zr O Zr", "tags": "1111001010010000000001011110000101010010101000101011001100011111111100112221222221112211211212121111121211121212221211212212121212211221211121221111111111111111111111111111", "positions_angstrom": [[7.012, 4.766, 9.169], [5.553, 3.357, 12.357], [0.362, 1.406, 11.447], [0.16, 7.579, 12.532], [0.617, 8.298, 5.833], [5.634, 7.336, 8.513], [4.378, 2.515, 11.535], [6.863, 6.361, 8.963], [0.87, 7.571, 11.118], [8.092, 10.269, 7.909], [0.619, 5.64, 5.968], [4.819, 7.988, 9.776], [3.835, 1.949, 5.342], [0.667, 4.243, 6.799], [4.625, 6.351, 7.687], [8.202, 0.136, 6.315], [4.425, 3.103, 7.584], [7.179, 9.641, 5.503], [0.771, 4.534, 8.397], [8.822, 2.155, 8.543], [4.677, 1.736, 8.422], [5.501, 4.382, 9.722], [8.435, 2.931, 7.176], [2.694, 9.618, 9.536], [6.74, 5.445, 14.834], [4.147, 4.968, 10.505], [3.072, 0.164, 12.647], [1.352, 7.004, 6.429], [7.817, 1.752, 6.192], [5.42, 7.312, 5.341], [9.778, 3.491, 6.476], [0.555, 6.159, 10.408], [3.579, 0.453, 5.985], [7.917, 2.512, 11.648], [2.006, 3.444, 6.366], [3.568, 8.684, 10.524], [9.753, 10.49, 5.834], [1.272, 7.04, 8.062], [4.716, 5.923, 11.69], [5.799, 8.831, 5.907], [3.974, 9.655, 11.746], [2.869, 7.014, 5.88], [2.49, 7.667, 11.213], [7.788, 0.97, 8.958], [6.238, 1.427, 8.746], [0.658, 9.84, 6.33], [8.26, 4.522, 10.191], [2.009, 0.063, 5.776], [1.531, 7.091, 14.737], [0.725, 9.852, 7.94], [7.857, 0.291, 10.419], [1.663, 0.803, 12.217], [3.978, 0.544, 7.564], [3.627, 3.347, 6.188], [10.614, 7.585, 14.093], [0.65, 0.911, 9.933], [5.976, 8.555, 7.5], [4.214, 4.76, 5.589], [7.401, 4.099, 7.699], [10.405, 9.149, 14.681], [0.305, 8.843, 10.317], [4.251, 1.792, 10.044], [8.955, 3.724, 11.452], [1.451, 5.794, 9.116], [8.085, 0.929, 11.897], [3.348, 3.754, 11.269], [1.111, 9.945, 9.45], [8.993, 4.642, 12.775], [4.566, 9.791, 5.425], [4.319, 6.324, 6.085], [9.654, 0.657, 12.231], [2.998, 5.548, 9.514], [7.479, 4.268, 22.936], [10.067, 2.514, 24.035], [4.816, 9.517, 24.028], [3.019, 4.24, 18.938], [10.069, 9.514, 24.032], [8.92, 0.768, 24.46], [6.07, 6.015, 22.452], [3.349, 6.016, 22.648], [2.233, 4.267, 22.939], [6.036, 6.215, 20.383], [7.851, 7.813, 16.837], [0.532, 2.158, 20.306], [10.066, 6.013, 24.034], [6.11, 4.27, 24.411], [10.708, 4.706, 15.585], [9.309, 6.898, 14.731], [0.86, 7.769, 24.401], [4.837, 0.702, 20.479], [10.457, 5.35, 18.4], [2.233, 7.768, 22.931], [10.161, 7.596, 20.057], [8.919, 4.267, 24.463], [1.99, 7.58, 20.822], [0.86, 4.263, 24.409], [4.018, 1.459, 12.714], [2.3, 9.47, 18.908], [1.176, 5.996, 16.631], [3.662, 7.731, 18.688], [7.214, 7.785, 20.869], [7.482, 7.762, 22.933], [8.27, 4.723, 16.886], [3.346, 2.519, 22.651], [7.378, 0.824, 20.703], [4.4, 5.716, 19.242], [4.775, 9.696, 18.44], [0.822, 2.509, 22.453], [6.065, 2.475, 20.39], [8.6, 6.013, 22.641], [7.388, 9.547, 18.82], [6.067, 2.525, 22.452], [7.483, 0.767, 22.933], [3.346, 9.518, 22.64], [0.886, 9.327, 20.318], [6.109, 0.769, 24.4], [8.338, 0.896, 18.672], [6.057, 9.508, 20.315], [8.92, 7.76, 24.46], [9.645, 2.557, 18.934], [8.595, 2.519, 22.646], [3.67, 7.771, 24.458], [1.988, 0.684, 20.817], [4.817, 2.519, 24.038], [8.296, 2.682, 14.88], [2.23, 0.767, 22.934], [6.972, 0.812, 17.03], [3.669, 0.766, 24.459], [4.309, 3.048, 19.798], [0.818, 9.518, 22.447], [6.11, 7.768, 24.404], [6.334, 9.339, 17.055], [6.837, 6.154, 16.773], [3.669, 4.27, 24.468], [4.818, 6.018, 24.037], [7.042, 1.253, 14.955], [6.069, 9.513, 22.445], [7.198, 2.673, 18.768], [10.496, 7.718, 16.992], [7.037, 4.302, 20.81], [0.825, 6.012, 22.454], [7.155, 5.853, 18.781], [0.86, 0.762, 24.407], [8.592, 9.514, 22.651], [7.129, 0.505, 13.103], [2.752, 4.412, 16.915], [5.367, 7.398, 17.419], [4.77, 7.932, 20.365], [9.57, 10.289, 17.255], [2.909, 7.698, 16.662], [10.445, 2.989, 11.317], [9.806, 4.798, 20.608], [8.9, 4.614, 14.775], [10.059, 0.333, 19.973], [3.641, 2.876, 15.776], [5.266, 5.03, 13.393], [3.473, 8.346, 15.007], [2.729, 9.697, 13.96], [3.889, 4.361, 14.629], [7.754, 9.696, 15.397], [0.587, 6.04, 20.113], [4.792, 9.409, 15.596], [9.347, 8.89, 16.165], [2.017, 6.305, 18.682], [1.882, 4.515, 20.649], [4.371, 7.12, 14.166], [5.241, 2.163, 15.185], [1.883, 2.405, 18.956], [3.872, 2.005, 17.431], [8.557, 4.326, 18.877], [2.387, 1.987, 15.067], [3.407, 0.832, 19.077]]}, "run_times": ["melt and quench of 2 cells with the learned potential PET-MAD, 64 runs (172 atoms): 2,809 to 6,011 s each on 4 vCPUs (AMD EPYC, Intel Xeon).", "r²SCAN relaxation, 128 runs (172 atoms): 131 to 934 s each on 16 vCPUs (AMD EPYC, Intel Xeon).", "HSE06 single point, 4 runs (172 atoms): 763 to 1,164 s each on 16 vCPUs (Intel Xeon)."]}